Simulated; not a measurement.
{"formula": "ReTc2N", "space_group": "P-6m2", "property": "Bader charges", "method": {"name": "r²SCAN, with Bader's analysis of the density", "program": "our DFT code", "known_error": "In our tests on over 100 crystals, our DFT code's and VASP's mean charges of an element differed by 0.01 e in the median, and by about 0.3 e at most, in perchlorates, where our DFT code's match a calculation with all the electrons."}, "notes": ["A Bader charge is not an oxidation state: in a salt it's usually smaller, and in an alloy it also counts how the atoms share the space.", "Our own script averages the atoms' charges, and gives any maximum of the density on a bond between two like atoms of a non-metal or metalloid to those atoms.", "Electrons between the atoms, as in an electride, count as an atom's unless the density has a maximum there.", "The values leave out spin–orbit coupling."], "values": {"mean_charges_e": {"Re": 0.02, "Tc": 0.6, "N": -1.22}, "mean_basin_volumes_Å3": {"Re": 14.9, "Tc": 12.4, "N": 8.2}}, "structure": {"cell": {"a": 2.802, "c": 7.061}, "sites": [["Re", "1a", 0, 0, 0], ["Tc", "2h", "1/3", "2/3", 0.3043], ["N", "1b", 0, 0, 0.5]], "relaxed_in": "r²SCAN", "starting_structure": "a calculated one from the Open Quantum Materials Database"}, "ground_state": {"method": "r²SCAN", "program": "our DFT code", "energy_above_hull_meV_per_atom": 0, "magnetic_order": "none"}, "run_times": {"this_property": ["Our DFT code, r²SCAN single point with Bader charges (4 atoms, 5,760 k-points): 38 s on 4 vCPUs (Intel Xeon)."]}}